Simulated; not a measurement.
{"formula": "NiRhPd", "space_group": "I4mm", "property": "electric field gradients and quadrupole couplings", "method": {"name": "r²SCAN", "program": "our DFT code", "known_error": "In our tests on 74 crystals, none a known magnet or with a U, 83 quadrupole couplings lay typically 10% from the measured ones, but small ones can be far off, and in four salts with nearly degenerate d orbitals Fe's Mössbauer splittings were mostly 1.6 to 3 times too large."}, "notes": ["The gradients are for atoms at rest. Vzz is the tensor's principal value of largest size. A coupling is the size of eQVzz/h, for the isotope's tabulated quadrupole moment Q (Stone, IAEA, INDC(NDS)-0833, 2021).", "The gradient at Pd is what is left of large parts that cancel. In our repeats of gradients over 0.3 × 10²¹ V/m² that passed our other checks, our DFT code's and VASP's sizes differed by over a quarter at 3 of 36 sites of Pd and 12 of 55 of Pt.", "The gradient at Ni is less sure than the known error says. In our repeats of gradients over 0.3 × 10²¹ V/m² that passed our other checks, our DFT code's and VASP's sizes differed by over a quarter at 17 of 48 sites of Ni and 12 of 44 of Ir, against 4% of all others.", "The gradients are those of the magnetic state, whose order, uneven filling of the orbitals or slight distortion can give a site a gradient or an asymmetry that the structure's symmetry forbids. Where it makes a site's atoms differ, the largest is given. An NQR line leaves out the hyperfine field of that order, which would split it.", "The remaining notes are on the crystal's structure and ground state.", "r²SCAN can give a metal moments that are too large, or that the real one lacks, and can choose the wrong order."], "caution": "Some of these results are doubtful; see the notes after them.", "values": {"sites": {"Ni": {"Vzz_1e21_V_per_m2": -0.56, "asymmetry": 0.0, "Vzz_axis": "along c", "isotope": "61Ni", "quadrupole_coupling_size_MHz": 2.2, "highest_NQR_line_MHz": 1.1}, "Rh": {"Vzz_1e21_V_per_m2": -0.56, "asymmetry": 0.0}, "Pd": {"Vzz_1e21_V_per_m2": 1.54, "asymmetry": 0.0, "isotope": "105Pd", "quadrupole_coupling_size_MHz": 24.5, "highest_NQR_line_MHz": 7.36}}}, "structure": {"cell": {"a": 2.685, "c": 11.058}, "sites": [["Ni", "2a", 0, 0, 0], ["Rh", "2a", 0, 0, 0.3479], ["Pd", "2a", 0, 0, 0.6645]], "relaxed_in": "r²SCAN", "starting_structure": "a calculated one from the Alexandria database"}, "ground_state": {"method": "r²SCAN", "program": "our DFT code", "energy_above_hull_meV_per_atom": 38, "magnetic_order": "ferromagnetic"}, "notes_on_the_results": {"notes": ["At Ni, a coarser mesh of k-points changes the gradient by 22%.", "By Löwdin's projections, Ni's d orbitals hold 8.70 electrons, and dxy + dx²−y² − (dxz + dyz)/2 − dz² is +0.01, with z along the axis of Vzz. These counts move charge from anions to cations, so they compare only between sites with like neighbours, and to about 0.03 electron. A positive imbalance makes Vzz more positive, but uneven p orbitals, which aren't counted, often outweigh it.", "At Rh and Pd, a coarser mesh of k-points may change the gradient by up to a quarter, or by 0.04 × 10²¹ V/m² where it is small.", "The remaining notes are on the crystal's structure and ground state.", "The ground state leaves out spin–orbit coupling, which is strong on Rh, and can change or remove the moments, and with them the order and any gap."]}, "run_times": {"this_property": ["Our DFT code, r²SCAN single point with electric field gradients, 2 runs (3 atoms, spin-polarised): 66 s (10,800 k-points) and 1.9 min (24,696 k-points) on 16 vCPUs (AMD EPYC).", "Our DFT code, r²SCAN single point (3 atoms, 5,400 k-points, spin-polarised): 2.0 min on 4 vCPUs (AMD EPYC).", "Together these used 56 vCPU-minutes."]}}